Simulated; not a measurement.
{"property": "capture of carriers at a defect's level", "host": "β-Si₃N₄", "formula": "Si3N4", "space_group": "P6_3/m", "defect": "an interstitial Au", "symbol": "Au_i", "level": "(0/-1)", "series": ["Capture at the levels of Au_i in β-Si₃N₄", "Capture at the (0/-1) level of Au_i in β-Si₃N₄, alone and with a neighbouring defect", "Capture at the (0/-1) level of interstitials in β-Si₃N₄", "Capture at the (0/-1) level of interstitial Au, in several hosts"], "method": "Every value is calculated by DFT, and not measured, in our plane-wave PAW DFT code. Each is under its method's name: the screened hybrid HSE06; DD-r²SCAN, which is r²SCAN with a share of 1/ε∞ = 0.248 of unscreened exact exchange; the middle-range hybrid HISS; or plain r²SCAN, whose gap is too narrow. The cell has 168 sites, on r²SCAN's lattice, with one mean-value k-point and smooth cutoffs centred on 480 eV (HSE06 and HISS) and 510 eV (DD-r²SCAN and r²SCAN). Each charge's start came from a search of many sites, shapes and spins in r²SCAN and HSE06. HSE06 relaxed those starts. To find two states that a downhill path joins, one charge's structure is then given the other charge and relaxed. Each method relaxed both states at those spins, and followed each along the line through the minima, with closed shells kept unpolarised. Lower electronic states were searched for at both minima's structures, and not at the other points. The points take a looser SCF tolerance than the default, which moved a test's energy by under 0.2 meV. Where the carrier leaves its orbital on the defect, the difference of the two curves is extended as a straight line. Levels have Kumagai and Oba's correction (Phys. Rev. B 89, 195205), and count from that method's own band edges. The ions beyond the cell are added, as a second vibration that a point charge displaces, to the relaxation energies, Huang–Rhys factors, light, barriers and cross-sections. Cross-sections follow Alkauskas, Yan and Van de Walle (Phys. Rev. B 90, 075202), on each method's anharmonic curves. All take HSE06's electron–phonon coupling with the bands within 26 meV of the edge, uncorrected for the cell's charge, and a point charge's Sommerfeld factor at HSE06's harmonic mean mass. That analysis is by our own code. There is no spin–orbit coupling, dispersion term, vibrational entropy or narrowing of the gap by vibrations.", "lab_check": {"result": "This kind missed most of the marks that were set before it was compared with measurements. Only its levels passed. The figures are HSE06's, mostly for Si, Ge and GaN, and no gate oxide or silicon nitride was checked.", "levels": "Passed in HSE06 and DD-r²SCAN, and missed in the other two. 55 of 57 were found, and missed by 0.13 eV on average (10% of the gap), and by up to 0.67. DD-r²SCAN's missed by 0.13, HISS's by 0.18 and r²SCAN's by 0.28. Differences within a host missed by 0.14 eV, which is 90% of their mean size, though those over 0.2 eV had the right sign in 93% of pairs. The only three in oxides (Ga₂O₃ and ZnO) were all about 0.4 eV too shallow (34 to 71% of their depth). HSE06's gaps of GaN and AlN are 8% too narrow, and the other hybrids' 5 to 16% too wide. Oxides' gaps may be further off.", "relaxation_energies": "Missed. 20 were too large by 0.17 eV on average (53% of the measured mean), as an offset and not a factor, and the other hybrids' were larger still. In GaN about 0.07 eV of that comes from how the measured ones are defined. Changes within a host were good to 28%, and those over 0.1 eV had the right sign in 96% of pairs. Ten phonon energies were 37% too low, largely as they leave out the ions beyond the cell.", "light": "Missed. All 16 energies were too low, by 0.45 eV on average (17%; DD-r²SCAN's missed by 12% and HISS's by 11%) and by up to 1.3 in ZnO, though changes over 0.2 eV within a host all had the right sign. Ten widths in GaN were within 11% on average, but their order was unreliable.", "cross_sections": "Missed badly. 30 of 44 got a value. The 16 that release under three times their relaxation energy were off by a median factor of 10, and by up to 10⁵. The other 14 were off by a median factor of about 6,000, and by up to 10¹⁰ or more, nearly all too low, as were all 7 at attractive centres.", "barriers": "Missed. The cross-sections' own had a value for only 11, which missed by 0.02 eV on average, or as much as their size. Of the 16 classical barriers on the curves, 8 were under 0.1 eV, and the rest were 0.12 to 2.3 eV. So a high barrier or a small cross-section here doesn't show that the real capture is slow."}, "known_error": "A random sample, of 69 levels of 25 defects, was repeated in HSE06 in a cell about twice as large, at one k-point. In gaps over 2 eV the levels moved by 0.3% of the gap on average, the relaxation energies by 1.5% of their mean and the barriers by 5% of theirs. In narrower gaps those were 1.3%, 7% and 27%, the last mostly in a few cases. Cross-sections typically moved under twofold, but at worst by over 10⁵ (in Ge). By the later, fuller set of those repeats, about one in nine distances between the minima, and one in seven Huang–Rhys factors, moved by 10% or more. Searching 26 crossings in all coordinates changed their barriers by about 20% of their mean, and lowered 5 by over 0.1 eV. In a small cell, VASP's HSE06 repeated 172 sums of the two relaxation energies to 0.3% of their mean in the wider gaps, and to 0.5% in the narrower. In one more it ended in another electronic state, and was 55% higher. A barrier that rests on an extended curve is rough. Searching 47 defects again, with three times the random moves, found a state that was over 0.1 eV lower at 5 of their 154 stable charges (3%), all in oxides.", "definitions": "Q is the mass-weighted distance along the straight line from the higher charge's minimum (x = 0) to the lower's (x = 1). A charge's relaxation energy is its energy at the other's structure above its own minimum. Its phonon energy is from the cell's curvature along Q about that minimum, and its Huang–Rhys factor counts the phonons in its relaxation. A barrier on the curves is the least classical energy at which the two states meet, with the carrier at its band's edge. Tunnelling or a crossing off the line can make a real activation energy far lower, and a repulsive centre's field adds to it. Marcus's is (released − λ)²/4λ, for the mean relaxation energy λ, where the two are within twofold. A capture is inverted if it releases more than the final charge's relaxation energy. Light's energies are vertical ones, between the level and that band's edge. They're given where they lie in the gap and both charges keep the carrier on the defect, and don't show that it glows. A width is at half height, for a Gaussian. It takes one vibration along the line for all those in the cell, and so is narrower than they would give wherever soft and stiff ones both take part. A cross-section is for direct capture by many phonons alone, into one final structure, and is the coefficient over √(3kT/m), with the density-of-states mass. It leaves out capture through excited or hydrogen-like states, other vibrations, Auger capture and light, so a real one can be far larger. The carrier is taken to be in its band, though many oxides trap holes by themselves. A host's atom between the sites, with an empty site beside it, has sometimes just swung aside by about 1 Å, with its bonds whole. A small v is a vacancy.", "band_gap_eV": {"HSE06": 5.77, "DD-r²SCAN": 6.95, "HISS": 6.62, "r²SCAN": 4.99}, "level_above_valence_band_eV": {"HSE06": 3.46, "DD-r²SCAN": 4.11, "HISS": 4.17, "r²SCAN": 2.71}, "distance_between_the_minima_u½Å": {"HSE06": 1.26, "DD-r²SCAN": 1.27, "HISS": 1.23, "r²SCAN": 1.28}, "longest_move_of_an_atom_Å": {"HSE06": 0.11, "DD-r²SCAN": 0.11, "HISS": 0.11, "r²SCAN": 0.11}, "part_of_each_relaxation_energy_from_ions_beyond_the_cell_eV": 0.21, "states": [{"charge": 0, "net_spin_μB": 1, "structure_in_HSE06": "One Au lies between the sites, with 9 N at 2.54 to 2.88 Å and 3 Si at 2.70 Å. Only an atom's twelve nearest neighbours are counted, and others may be as near as the last.", "relaxation_energy_eV": {"HSE06": 0.84, "DD-r²SCAN": 0.87, "HISS": 0.89, "r²SCAN": 0.81}, "phonon_energy_meV": {"HSE06": 58, "DD-r²SCAN": 59, "HISS": 62, "r²SCAN": 56}, "Huang_Rhys_factor": {"HSE06": 13.0, "DD-r²SCAN": 13.0, "HISS": 13.0, "r²SCAN": 12.0}}, {"charge": -1, "net_spin_μB": 0, "structure_in_HSE06": "One Au lies between the sites, with 3 Si at 2.62 Å and 9 N at 2.65 to 2.92 Å. Only an atom's twelve nearest neighbours are counted, and others may be as near as the last.", "relaxation_energy_eV": {"HSE06": 0.86, "DD-r²SCAN": 0.89, "HISS": 0.9, "r²SCAN": 0.84}, "phonon_energy_meV": {"HSE06": 59, "DD-r²SCAN": 60, "HISS": 62, "r²SCAN": 58}, "Huang_Rhys_factor": {"HSE06": 13.0, "DD-r²SCAN": 13.0, "HISS": 13.0, "r²SCAN": 13.0}}], "electron_capture": {"reaction": "Au_i(0) + e⁻ → Au_i(-1)", "centre": "neutral", "energy_released_eV": {"HSE06": 2.3, "DD-r²SCAN": 2.84, "HISS": 2.46, "r²SCAN": 2.28}, "Marcus's_barrier_eV": {"HSE06": 0.62, "DD-r²SCAN": 1.09, "HISS": 0.68, "r²SCAN": 0.64}, "emitted_light_eV": {"HSE06": 1.44, "DD-r²SCAN": 1.95, "HISS": 1.55, "r²SCAN": 1.44}, "its_width_at_0_K_eV": {"HSE06": 0.6, "DD-r²SCAN": 0.61, "HISS": 0.62, "r²SCAN": 0.59}, "absorbed_light_that_frees_the_carrier_eV": {"HSE06": 3.14, "DD-r²SCAN": 3.72, "HISS": 3.35, "r²SCAN": 3.09}, "direct_multiphonon_cross_section_at_300_K_cm²": {"HSE06": 1.1e-20, "DD-r²SCAN": 2.4e-23, "HISS": 4.1e-21, "r²SCAN": 9e-21}, "its_range_among_the_hybrids_in_decades": 2.7, "in_HSE06": {"coupling_eV_per_u½Å": 0.0065, "coupling_taken_at": "Au_i(-1)", "Sommerfeld_factor_at_300_K": 1.0, "coefficient_at_300_K_cm³_per_s": 1.5e-13, "cross_section_cm²": {"150 K": 8.2e-21, "450 K": 2.3e-20}, "its_activation_energy_near_300_K_eV": 0.03}}, "hole_capture": {"reaction": "Au_i(-1) + h⁺ → Au_i(0)", "centre": "attractive", "energy_released_eV": {"HSE06": 3.46, "DD-r²SCAN": 4.11, "HISS": 4.17, "r²SCAN": 2.71}, "barrier_on_the_curves_eV": {"DD-r²SCAN": "over 2.5", "HISS": "over 2.5"}, "Marcus's_barrier_eV": {"HSE06": 2.0, "DD-r²SCAN": "over 2.5", "HISS": "over 2.5", "r²SCAN": 1.07}, "emitted_light_eV": {"HSE06": 2.62, "DD-r²SCAN": 3.23, "HISS": 3.28, "r²SCAN": 1.89}, "its_width_at_0_K_eV": {"HSE06": 0.59, "DD-r²SCAN": 0.6, "HISS": 0.61, "r²SCAN": 0.57}, "absorbed_light_that_frees_the_carrier_eV": {"HSE06": 4.33, "DD-r²SCAN": 5.0, "HISS": 5.07, "r²SCAN": 3.55}, "doubts_on_the_cross_section": "In HSE06 the capture releases over three times its relaxation energy, where one vibration gives far too little, and other routes usually take over. An attractive centre often captures much faster through its hydrogen-like states.", "direct_multiphonon_cross_section_at_300_K_cm²": {"HSE06": 1.4e-24, "DD-r²SCAN": "under 1e-24", "HISS": "under 1e-24", "r²SCAN": 5.3e-20}, "in_HSE06": {"coupling_eV_per_u½Å": 0.082, "coupling_taken_at": "Au_i(0)", "Sommerfeld_factor_at_300_K": 21.0, "coefficient_at_300_K_cm³_per_s": 1.6e-17, "cross_section_cm²": {"150 K": "under 1e-24", "450 K": 5.5e-24}, "its_activation_energy_near_300_K_eV": 0.06}}, "agreement_between_methods": {"the_level_lies": {"in the gap's upper half": "HSE06, DD-r²SCAN, HISS and r²SCAN"}, "the_lower_barrier_on_the_curves_is": {"the electron's": "HSE06, DD-r²SCAN, HISS and r²SCAN"}, "the_electron's_capture_is": {"inverted": "HSE06, DD-r²SCAN, HISS and r²SCAN"}, "the_hole's_capture_is": {"inverted": "HSE06, DD-r²SCAN, HISS and r²SCAN"}, "range_of_λ_among_the_hybrids_as_percent_of_its_mean": 5}, "atoms_in_HSE06": {"orbital_that_takes_the_carrier": "By Löwdin's projections at x = 0.5 and one k-point, which can make like atoms differ, it has 55% on Au1 (mostly s), 6% on N3 (mostly p), 6% on N2 (mostly p) and 6% on N1 (mostly p), and 2% on the half of the atoms that is furthest from the defect.", "bonds_and_near_distances_that_change_most_Å_from_0_to_-1": ["N3–Au1 2.537 → 2.650", "N2–Au1 2.537 → 2.648", "N1–Au1 2.537 → 2.648", "Si1–N4 1.727 → 1.764", "Si3–N6 1.727 → 1.764", "Si2–N5 1.727 → 1.763"], "columns": "atom | place at x = 0, in Å from the defect's middle | move to x = 1, in Å | moments at x = 0 and 1, in μB | Bader charges likewise", "nearest_atoms": ["Au1 | 0.00 0.00 0.00 | 0.00 0.00 0.00 | 0.41 0.00 | -0.18 -0.72", "N1 | -1.09 2.29 0.00 | -0.04 0.10 0.00 | 0.07 0.00 | -2.33 -2.36", "N2 | 2.53 -0.21 0.00 | 0.11 -0.02 0.00 | 0.07 0.00 | -2.33 -2.36", "N3 | -1.44 -2.09 0.00 | -0.07 -0.09 0.00 | 0.07 0.00 | -2.33 -2.36", "Si1 | 0.23 -2.69 0.00 | -0.02 0.07 0.00 | 0.02 0.00 | 3.17 3.13", "Si2 | 2.21 1.54 0.00 | -0.06 -0.05 0.00 | 0.02 0.00 | 3.17 3.14", "Si3 | -2.44 1.15 0.00 | 0.07 -0.02 0.00 | 0.02 0.00 | 3.17 3.13", "N4 | 0.00 -4.40 0.00 | 0.00 0.04 0.00 | 0.00 0.00 | -2.39 -2.38", "N5 | 3.81 2.20 0.00 | -0.03 -0.01 0.00 | 0.00 0.00 | -2.39 -2.38", "N6 | -3.81 2.20 0.00 | 0.03 -0.02 0.00 | 0.00 0.00 | -2.39 -2.38"]}, "curves_in_HSE06": {"columns": "x | Q in u½Å | the cell's energy in eV above its own minimum, of Au_i(0) | of Au_i(-1). Brackets mark a point that the curve leaves out, as one charge's electrons are changing their state there or before it, and a dash one that wasn't obtained.", "points": ["-2.01 | -2.53 | 2.589 | (5.305)", "-1.47 | -1.85 | 1.398 | 3.764", "-0.96 | -1.21 | 0.601 | 2.449", "-0.47 | -0.59 | 0.141 | 1.395", "0.00 | 0.00 | 0.000 | 0.656", "0.25 | 0.32 | 0.040 | 0.371", "0.50 | 0.63 | 0.160 | 0.165", "0.75 | 0.95 | 0.359 | 0.041", "1.00 | 1.26 | 0.636 | 0.000", "1.46 | 1.84 | 1.346 | 0.141", "1.94 | 2.45 | 2.374 | 0.602", "2.44 | 3.07 | 3.705 | 1.401", "2.96 | 3.72 | 5.397 | 2.600"]}, "host_crystal": {"primitive_cell_Å": ["0.0000 0.0000 -2.9061", "3.8027 -6.5865 0.0000", "-7.6055 0.0000 0.0000"], "supercell_matrix": [[0, 2, 1], [0, 1, -1], [-4, -1, 0]], "nearest_image_Å": 13.2, "means_over_directions_in_r²SCAN": {"optical_permittivity": 4.02, "static_permittivity": 7.75, "mean_longitudinal_optical_phonon_meV": 130}, "masses_of_one_band_and_valley_in_HSE06": {"electron": {"density_of_states": 0.71, "harmonic_mean": 0.47}, "hole": {"density_of_states": 1.0, "harmonic_mean": 0.96}}}, "run_times": ["HSE06 relaxation and search for lower electronic states in our DFT code, 3 runs (169 atoms): 18 to 21 s each on one H100.", "HSE06 in our DFT code: both charges' relaxations, the points of both curves, and the searches for lower electronic states (169 atoms): 121 s on one H100.", "HSE06 relaxation of the perfect supercell, and band edges in the primitive cell, in our DFT code (168 atoms): 27 s on one H200.", "HSE06 electron–phonon couplings with the band edges in our DFT code (169 atoms): 109 s on one H100.", "DD-r²SCAN in our DFT code: both charges' relaxations, the points of both curves, and the searches for lower electronic states (169 atoms): 149 s on one H100.", "DD-r²SCAN relaxation of the perfect supercell, and band edges in the primitive cell, in our DFT code (168 atoms): 17 s on one H200.", "HISS in our DFT code: both charges' relaxations, the points of both curves, and the searches for lower electronic states (169 atoms): 166 s on one H100.", "HISS relaxation of the perfect supercell, and band edges in the primitive cell, in our DFT code (168 atoms): 37 s on one H200.", "r²SCAN in our DFT code: both charges' relaxations, the points of both curves, and the searches for lower electronic states (169 atoms): 512 s on 32 vCPUs (AMD EPYC 9755).", "r²SCAN relaxation of the perfect supercell, and band edges in the primitive cell, in our DFT code (168 atoms): 12 s on 32 vCPUs (AMD EPYC)."]}